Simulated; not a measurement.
{"formula": "CdGa2SnAs4", "space_group": "I-42m", "property": "barrier to an atom's migration", "of": {"atom": "As", "mechanism": "interstitial", "path": "the easiest"}, "method": {"name": "r²SCAN+rVV10 in a supercell, on paths from nudged elastic bands in the learned potential PET-MAD", "program": "The DFT code, with UPET 0.3.1 and ASE 3.30 for the paths", "known_error": "For insulators' own interstitials we have compared only four barriers with measurements, and plain r²SCAN was 0.2 to 0.4 eV too low for F in three fluorites, and 0.06 for Ag in AgBr."}, "notes": ["The barrier is the least energy, above the lowest form of one isolated interstitial, at which the hops that were found join into an endless path. The energy to make the interstitial, its binding to other defects, and zero-point motion are left out.", "The supercell has 64 atoms and repeats every 11.7 Å, with the crystal's lattice held. The supercell is neutral, but its interstitial may pass charge to the crystal's bands, and a real one may be charged.", "The potential's own figures, the hops' lengths and the size corrections come from structures that the learned potential PET-MAD relaxed and DFT didn't. The potential was trained on r²SCAN.", "Each energy has its own size correction, for the strain between the defect and its periodic copies, which the potential finds in a cell of 320 atoms.", "For such a defect a potential can be much farther from DFT than for a simple ion in a salt.", "The search follows a limited number of forms and hops, and can miss a lower path.", "Fixed settings of the search for hops, unless a run says otherwise: BFGS relaxes the defect's forms to 0.015 eV/Å or for 150 steps, whichever comes first. Each hop is first relaxed halfway along, in up to 5 of the roomiest ways past the atoms in between. Only hops that may bear on a barrier, and a few more, get a band, by one of those ways. Another way gets one only if its middle lies below that band's top, so a lower way can be missed. A band starts with 5 to 9 images between its ends, and has springs of 1 eV/Å² and the improved tangent. FIRE moves it to 0.3 eV/Å or for 25 steps, and then, with its top image climbing and looser limits for the others, to 0.04 eV/Å or for 80 steps. A band that passes a resting place is split there. A top image that hasn't settled is then moved on its own, by BFGS. A hop is given up if its ends relax to other places, if over 0.12 eV/Å is left on its top image, or if an atom jumps over 2.2 Å between images. In a larger cell BFGS relaxes each form and saddle to 0.01 eV/Å or for 110 steps, with a saddle kept from moving along its unstable mode, or along its band if none is found. It counts as lost there if its fastest atom's distance to one of its 4 nearest neighbours changes by over 0.3 Å. Any band still running 120 minutes into the search is stopped, and so is any relaxation at 180 minutes.", "Fixed settings of the denser bands in PET-MAD: up to 12 hops that still have no saddle, and may decide the easiest path or the barrier that was asked for, get such bands from two starts, and keep the lower. Those have 7 to 35 images between their ends, whatever number the run has set, and springs of 5 eV/Å². FIRE moves them whole for up to 250 steps, and only then do their top images climb, by BFGS. They are given up 220 minutes into the search, and in this potential the search's other two limits on time are 180 minutes longer than usual.", "Fixed settings of DFT's correction of a hop: it takes up to 10 quasi-Newton steps, which start from the potential's force constants and move no atom over 0.2 Å. They end once the next is predicted to change the energy by under 0.02 eV, or 0.06 after the last that is allowed, and that change is added. A saddle whose first forces reach 0.15 eV/Å (rms) is also tested by a step off it, if any step is left.", "The values leave out spin–orbit coupling.", "The remaining notes are on the crystal's structure and ground state.", "The ground state's two gaps alone don't show whether spin–orbit coupling has inverted the bands.", "With spin–orbit coupling a gap in r²SCAN+rVV10 is usually too narrow, unless the bands are inverted, so it needn't be nearer the real one than the gap without."], "caution": "The crystal's structure or ground state is in some doubt; see the notes after the results.", "structure": {"cell": {"a": 5.852, "c": 11.732}, "sites": [["Cd", "2a", 0, 0, 0], ["Ga", "4d", 0, 0.5, 0.25], ["Sn", "2b", 0, 0, 0.5], ["As", "8i", 0.2502, 0.2502, 0.1346]], "relaxed_in": "r²SCAN+rVV10", "starting_structure": "a calculated one from the Alexandria database"}, "values": {"barrier_eV": 0.5, "path_crosses_the_crystal": "along ⟨110⟩, or along a like direction in a separate row", "hops_calculated_in_DFT": [{"between": "form A and form B", "atoms_move_by_Å": [1.62, 1.36], "saddle_above_the_lowest_form_eV": 0.31}, {"between": "form A and form D", "atoms_move_by_Å": [1.42, 1.4], "saddle_above_the_lowest_form_eV": 0.36}, {"between": "form C and form B", "atoms_move_by_Å": [1.98, 1.31], "saddle_above_the_lowest_form_eV": 0.43}, {"between": "form A and form C", "length_Å": 0.87, "saddle_above_the_lowest_form_eV": 0.5}, {"between": "form C and form D", "atoms_move_by_Å": [1.42, 1.41], "saddle_above_the_lowest_form_eV": 0.52}, {"between": "form A and form D", "atoms_move_by_Å": [2.13, 1.42], "saddle_above_the_lowest_form_eV": 0.53}, {"between": "form C and form C", "length_Å": 2.19, "saddle_above_the_lowest_form_eV": 0.55}], "energy_above_the_lowest_form_eV": {"form A": 0.0, "form C": 0.07, "form B": 0.09}, "neighbours_of_the_moving_atom": {"at_the_limiting_saddle": "1 Ga at 2.36 Å and 2 As at 2.40 to 2.63 Å", "nearest_other_atom_there": "Ga at 2.87 Å", "nearest_Ga_there_had_they_not_moved": "1.77 Å"}, "size_correction_in_the_barrier_eV": 0.02, "by_the_learned_potential_alone": {"barrier_eV": 0.49, "energies_along_the_limiting_hop_without_size_correction_eV": [0.01, 0.04, 0.04, 0.15, 0.35, 0.47, 0.07], "limiting_hop_bows_by_Å": 0.6}}, "ground_state": {"method": "r²SCAN+rVV10", "program": "dft", "energy_above_hull_meV_per_atom": 24, "magnetic_order": "none"}, "notes_on_the_results": {"notes": ["As the potential relaxes it, without DFT, the interstitial can rest in several forms. Form A is at (0.08, 0.70, 0.18), with 1 Ga at 2.32 Å and 2 As at 2.41 to 2.48 Å (1 atom of Ga has moved 1.0 Å). Form B, which is 0.06 eV higher, is a pair of As atoms 2.40 Å apart, in place of one on a site of As. Form C, which is 0.05 eV higher, is at (0.19, 0.62, 0.20), with 1 Ga at 2.31 Å and 2 As at 2.42 to 2.46 Å (1 atom of Ga has moved 1.0 Å). Form D, which is 0.31 eV higher, is a pair of As atoms 2.38 Å apart, in place of one on a site of As.", "The supercell's net moment is 0.0 μB with the interstitial at rest, and 0.9 at the saddle. Each was started from one pattern of spins, and other states of the spins or orbitals, which weren't searched, could shift the barrier.", "On the potential's interstitial and saddle, r²SCAN+rVV10 found forces of 0.09 eV/Å (rms). Relaxing them in r²SCAN+rVV10 moved atoms by up to 0.29 Å. That took 1 step for the interstitial and 2 steps for the saddle.", "Of 40 candidate hops, the potential has a finished band for 27. The search dropped 8 of the 40 beforehand, for lying over about 5 eV halfway or for sliding to another resting place. With no correction for the cell's size, it has the limiting hop's top at 0.47 eV. The lowest hops that this calculation left to the potential are one from form C to form D, in which 2 atoms move together, by 2.70 and 1.42 Å, with its top at 0.57 eV; one from form D to form D, of 2.17 Å along ⟨110⟩, at 0.71 eV; one from form A to form A, of 1.83 Å along ⟨110⟩, at 0.76 eV. Those with no finished band include one from form C to form C, of 1.55 Å along ⟨110⟩, whose roughly relaxed middle lies at 0.54 eV.", "By the potential alone, on structures that it relaxed and with its size corrections, joining hops into one network in the ab plane takes 0.08 eV more than its own easiest path. The search sought no hop to a further resting place, which the potential alone puts 0.41 eV above the lowest form in the cell of 64 atoms. That is below the potential's own top for that network's highest hop, so a path by way of it might be lower.", "Joining hops into one network in all three directions takes 0.83 eV without a size correction, by a calculation that rests partly on structures which only the potential relaxed. The search sought no hop to a further resting place, which the potential alone puts 0.73 eV above the lowest form in the cell of 64 atoms. That is below the potential's own top for the 0.83 eV hop, so a path by way of it might be lower.", "In the supercell the potential has 0.47 eV for the saddle that limits its own easiest path, and on the same structures, with no atom moved, a second potential, PET-OMat, has 0.29 eV.", "The remaining notes are on the crystal's structure and ground state.", "In r²SCAN+rVV10, a gap as narrow as this crystal's is often half the real one, or less."]}, "run_times": {"this_property": ["The learned potential PET-MAD, relaxations and nudged elastic bands for an interstitial's hops, then single points of the smaller cell in PET-OMat (65 atoms, at least 27 paths, minima and saddles relaxed again with 321 atoms): 2.2 h on 16 vCPUs (Intel Xeon).", "The learned potential PET-MAD, finite-difference Hessian to precondition DFT's steps, 10 runs (65 atoms): 61 to 69 s each on 4 vCPUs (AMD EPYC), summing to 11 min.", "r²SCAN+rVV10 single point, 21 runs (65 atoms, 4 k-points, spin-polarised): 26 s to 1.8 min each on 16 vCPUs, summing to 21 min.", "Together these used 41 vCPU-hours."]}}